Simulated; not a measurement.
{"formula": "CoPt12Cu3", "space_group": "P4/mmm", "property": "relaxed structure and formation energy", "method": {"name": "r²SCAN", "program": "our DFT code", "known_error": "On magnetic metals in our tests, it missed measured formation enthalpies by 0.08 eV per atom and volumes by 2% on average. Its competing phases and elements may have used any of our builds. Put on one zero, their energies agreed within 0.13 meV per atom in nine of ten, but about one magnetic run in fifty ended in another state."}, "notes": ["A learned potential took the relaxation's first steps, and DFT finished it. No distortion of lower symmetry was looked for, except any that an order of spins or orbitals brings, so the crystal may be unstable against one.", "The values with spin–orbit coupling rest on a further run, with no atom moved and the spins started along c. All the others leave it out. In our tests on six compounds, our DFT code and VASP differed by 0.01 eV per atom on average in the coupling's effect on the formation energy.", "The hull is built from a list of measured and predicted phases of these elements, in the same method. Most of those were relaxed by a learned potential and then loosely by DFT, which in a few left the potential's cell as it was.", "In our tests the cohesive energies of 22 transition metals missed by 0.4 eV per atom on average, and a compound carries its elements' errors in proportion.", "The states at the Fermi level are averaged over about 0.1 eV.", "A label such as Pt1 counts that element's sites, in the structure's order.", "The formation energy is relative to ferromagnetic fcc Co (lower in r²SCAN than its usual form), fcc Pt and fcc Cu.", "Our list of phases has no other structure of this formula, so none was compared.", "r²SCAN puts the magnetic metals Cr, Fe and Co too low in energy beside many of their compounds, so one that has been made can seem unstable, most of all where that element is among its competing phases. In our tests, the formation energies of CoSb, Co₂P, Zr₂Co, HfCo₂, FeGe, FeSi and Cr₃Si lay about 0.1 to 0.2 eV per atom above measured ones, but those of Pt's alloys with Cr or Fe (CrPt₃, FePt, FePt₃ and Fe₃Pt) lay about as far below.", "r²SCAN can give a metal moments that are too large, or that the real one lacks, and can choose the wrong order."], "structure": {"cell": {"a": 3.863, "c": 15.48}, "sites": [["Co", "1a", 0, 0, 0], ["Pt", "1c", 0.5, 0.5, 0], ["Pt", "1d", 0.5, 0.5, 0.5], ["Pt", "2h", 0.5, 0.5, 0.25], ["Pt", "4i", 0, 0.5, 0.1249], ["Pt", "4i", 0, 0.5, 0.3751], ["Cu", "1b", 0, 0, 0.5], ["Cu", "2g", 0, 0, 0.2507]], "relaxed_in": "r²SCAN", "before_relaxation": {"source": "a calculated one from the Alexandria database", "space_group": "P4/mmm", "cell": {"a": 3.892, "c": 15.65}, "sites": [["Co", "1a", 0, 0, 0], ["Pt", "1c", 0.5, 0.5, 0], ["Pt", "1d", 0.5, 0.5, 0.5], ["Pt", "2h", 0.5, 0.5, 0.2495], ["Pt", "4i", 0, 0.5, 0.1236], ["Pt", "4i", 0, 0.5, 0.3747], ["Cu", "1b", 0, 0, 0.5], ["Cu", "2g", 0, 0, 0.2497]]}}, "values": {"formation_energy_eV_per_atom": -0.138, "energy_above_hull_meV_per_atom": 1, "cohesive_energy_eV_per_atom": 5.42, "band_gap_eV": 0.0, "states_at_fermi_level_per_eV_per_atom": 0.8, "unenhanced_sommerfeld_coefficient_mJ_per_K2_per_mol_of_atoms": 1.89, "density_g_per_cm3": 18.62, "volume_Å3_per_atom": 14.44, "magnetic_order": "antiferromagnetic", "kind_of_order_is_decided_in_this_method": true, "net_moment_μB_per_formula_unit": 0.0, "formation_energy_with_spin_orbit_eV_per_atom": -0.121, "band_gap_with_spin_orbit_eV": 0.0, "states_at_fermi_level_with_spin_orbit_per_eV_per_atom": 0.86, "dimensions_of_bonding": 3, "is_polar": false, "nearest_neighbours_Å": {"Co–Pt": 2.73, "Pt–Cu": 2.73, "Pt–Pt": 2.73}, "neighbours": {"Co": "12 Pt at 2.73 Å [cuboctahedron]", "Pt1": "4 Co at 2.73 Å and 8 Pt at 2.73 Å [cuboctahedron]", "Pt2, Pt3 and Pt5": "4 Cu at 2.73 Å and 8 Pt at 2.73 to 2.74 Å [cuboctahedron]", "Pt4": "8 Pt (6 at 2.73 and 2 at 2.74 Å), 2 Co at 2.73 Å and 2 Cu at 2.74 Å [cuboctahedron]", "Cu1 and Cu2": "12 Pt at 2.73 to 2.74 Å [cuboctahedron]"}, "shortest_distances_of_other_pairs_Å": {"Cu–Cu": 3.86, "Co–Co": 3.86, "Co–Cu": 3.88}, "lowest_mixture_of_other_formulas": [{"formula": "Pt3Cu", "space_group": "Cmmm", "share_of_atoms": 0.625, "formation_energy_eV_per_atom": -0.141, "structure_is_from": "Alexandria"}, {"formula": "Co2Pt9Cu", "space_group": "P4/mmm", "share_of_atoms": 0.375, "formation_energy_eV_per_atom": -0.136, "structure_is_from": "Alexandria"}], "energy_above_that_mixture_meV_per_atom": 1}, "run_times": {"relaxation_and_ground_state": ["The learned potential PET-OMat, first guess at the structure, which DFT may not use (16 atoms): 10 s on 4 vCPUs (AMD EPYC).", "Our DFT code, r²SCAN single point, 4 runs (16 atoms): from 21 s (36 k-points, spin-polarised) to 49 s (200 k-points, spin-polarised, light settings) on 4 vCPUs (Intel Xeon), summing to 2.5 min.", "Our DFT code, r²SCAN single point, 10 runs (spin-polarised): from 19 s (16 atoms, 256 k-points, light settings) to 4.8 min (32 atoms, 486 k-points) on 16 vCPUs, summing to 13 min.", "Our DFT code, r²SCAN relaxation, 3 runs (spin-polarised, 4 steps): from 31 s (16 atoms, 196 k-points) to 7.5 min (32 atoms, 486 k-points) on 16 vCPUs (Intel Xeon), summing to 9.3 min.", "Our DFT code, r²SCAN single point with band energies (32 atoms, 486 k-points, bands at 122 k-points, spin-polarised): 5.5 min on 16 vCPUs (Intel Xeon).", "Our DFT code, r²SCAN single point with density of states (32 atoms, 50 k-points, 400-point k-mesh for the density of states, spin-polarised): 56 s on 16 vCPUs (AMD EPYC).", "Our DFT code, r²SCAN+SOC single point with density of states (32 atoms, 50 k-points, 400-point k-mesh for the density of states): 17 min on 16 vCPUs (Intel Xeon).", "Together these used 12 vCPU-hours."]}}